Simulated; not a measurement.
{"series": "Permittivity and gap: perovskite SrSnO₃, as a (hkl) film at 0% biaxial strain", "what_changes": "the film's plane", "about": "These values are gathered from the members' own records, and the series may have further members that aren't given here. A pair of members is compared in the methods that have both. The methods disagree on it if two put it in opposite orders, each by more than any stated margin, and it's otherwise too close to tell if one is within that margin. Signs are counted likewise. A percentage is null where the mean size is within the margin. Agreement between methods doesn't show that they're right.", "quantities": [{"quantity": "1000 over the static permittivity normal to the film", "methods_and_checks": ["DFT in VASP at 0 K, in small ordered cells, from structures that the learned potential PET-MAD proposed. Each functional has its own relaxations. A ferroelectric cell's permittivity is that of one frozen domain. So a dopant or strain that makes it more polar can lower it here, and yet raise it at room temperature, by bringing the Curie point nearer. No such permittivity has a check against measurements. Of the checks against measurements that bear on such cells, r²SCAN+rVV10 passed 2 and missed 1, as the members' records say."], "members": [{"member": "(001)", "r²SCAN+rVV10": 62.9, "PBEsol": 60.0, "LDA": 63.8}, {"member": "(110)", "note": "Its own record lists a doubt.", "r²SCAN+rVV10": 62.2, "PBEsol": 57.3, "LDA": 61.2}, {"member": "(111)", "r²SCAN+rVV10": 59.5, "PBEsol": 56.1, "LDA": 60.0}], "agreement": {"margin": 0.6, "all methods": {"on_each_member's_sign": {"agree": 3, "disagree": 0}, "on_each_pair's_order": {"agree": 3, "disagree": 0}}, "PBEsol against r²SCAN+rVV10": {"on_each_member's_sign": {"agree": 3, "disagree": 0}, "on_each_pair's_order": {"agree": 3, "disagree": 0}, "mean_difference": -3.73, "mean_absolute_difference_as_percent_of_the_mean_size": 6.1, "mean_absolute_difference_in_changes_between_members_as_percent_of_their_mean_size": 58.8}, "LDA against r²SCAN+rVV10": {"on_each_member's_sign": {"agree": 3, "disagree": 0}, "on_each_pair's_order": {"agree": 3, "disagree": 0}, "mean_difference": 0.133, "mean_absolute_difference_as_percent_of_the_mean_size": 1.3, "mean_absolute_difference_in_changes_between_members_as_percent_of_their_mean_size": 55.9}}}, {"quantity": "1000 over the mean static permittivity", "methods_and_checks": ["DFT in VASP at 0 K, in small ordered cells, from structures that the learned potential PET-MAD proposed. Each functional has its own relaxations. A ferroelectric cell's permittivity is that of one frozen domain. So a dopant or strain that makes it more polar can lower it here, and yet raise it at room temperature, by bringing the Curie point nearer. No such permittivity has a check against measurements. Of the checks against measurements that bear on such cells, r²SCAN+rVV10 passed 2 and missed 1, as the members' records say."], "members": [{"member": "(001)", "r²SCAN+rVV10": 62.3, "PBEsol": 58.2, "LDA": 62.1}, {"member": "(110)", "note": "Its own record lists a doubt.", "r²SCAN+rVV10": 62.4, "PBEsol": 58.2, "LDA": 62.1}, {"member": "(111)", "r²SCAN+rVV10": 62.4, "PBEsol": 58.1, "LDA": 62.1}], "agreement": {"margin": 0.6, "all methods": {"on_each_member's_sign": {"agree": 3, "disagree": 0}, "on_each_pair's_order": {"agree": 0, "disagree": 0, "too_close_to_tell": 3}}, "PBEsol against r²SCAN+rVV10": {"on_each_member's_sign": {"agree": 3, "disagree": 0}, "on_each_pair's_order": {"agree": 0, "disagree": 0, "too_close_to_tell": 3}, "mean_difference": -4.2, "mean_absolute_difference_as_percent_of_the_mean_size": 6.7, "mean_absolute_difference_in_changes_between_members_as_percent_of_their_mean_size": null}, "LDA against r²SCAN+rVV10": {"on_each_member's_sign": {"agree": 3, "disagree": 0}, "on_each_pair's_order": {"agree": 0, "disagree": 0, "too_close_to_tell": 3}, "mean_difference": -0.267, "mean_absolute_difference_as_percent_of_the_mean_size": 0.4, "mean_absolute_difference_in_changes_between_members_as_percent_of_their_mean_size": null}}}, {"quantity": "the permittivity between fields of ±1 MV/cm normal to the film", "methods_and_checks": ["DFT in VASP at 0 K, in small ordered cells, from structures that the learned potential PET-MAD proposed. Each functional has its own relaxations. For such cells it has no check against measurements."], "members": [{"member": "(001)", "r²SCAN+rVV10": 15.8, "PBEsol": 16.6, "LDA": 15.6}, {"member": "(110)", "note": "Its own record lists a doubt.", "r²SCAN+rVV10": 16.2, "PBEsol": 17.4, "LDA": 16.3}, {"member": "(111)", "r²SCAN+rVV10": 16.9, "PBEsol": 17.8, "LDA": 16.6}], "agreement": {"margin": 0.5, "all methods": {"on_each_member's_sign": {"agree": 3, "disagree": 0}, "on_each_pair's_order": {"agree": 1, "disagree": 0, "too_close_to_tell": 2}}, "PBEsol against r²SCAN+rVV10": {"on_each_member's_sign": {"agree": 3, "disagree": 0}, "on_each_pair's_order": {"agree": 1, "disagree": 0, "too_close_to_tell": 2}, "mean_difference": 0.967, "mean_absolute_difference_as_percent_of_the_mean_size": 5.9, "mean_absolute_difference_in_changes_between_members_as_percent_of_their_mean_size": 36.4}, "LDA against r²SCAN+rVV10": {"on_each_member's_sign": {"agree": 3, "disagree": 0}, "on_each_pair's_order": {"agree": 1, "disagree": 0, "too_close_to_tell": 2}, "mean_difference": -0.133, "mean_absolute_difference_as_percent_of_the_mean_size": 1.2, "mean_absolute_difference_in_changes_between_members_as_percent_of_their_mean_size": 36.4}}}, {"quantity": "the gap, in eV", "methods_and_checks": ["DFT in VASP at 0 K, in small ordered cells, from structures that the learned potential PET-MAD proposed. Each functional has its own relaxations, but for the hybrids and any G₀W₀, which are on the r²SCAN+rVV10 structures. Of the checks against measurements that bear on such cells, HSE06 passed 1 and missed none, as the members' records say."], "members": [{"member": "(001)", "r²SCAN+rVV10": 2.67, "PBEsol": 2.0, "LDA": 2.26, "HSE06": 3.63, "dielectric-dependent hybrid": 4.14}, {"member": "(110)", "note": "Its own record lists a doubt.", "r²SCAN+rVV10": 2.67, "PBEsol": 2.01, "LDA": 2.27, "HSE06": 3.63, "dielectric-dependent hybrid": 4.14}, {"member": "(111)", "r²SCAN+rVV10": 2.67, "PBEsol": 2.0, "LDA": 2.26, "HSE06": 3.63, "dielectric-dependent hybrid": 4.14}], "agreement": {"margin": 0.02, "all methods": {"on_each_member's_sign": {"agree": 3, "disagree": 0}, "on_each_pair's_order": {"agree": 0, "disagree": 0, "too_close_to_tell": 3}}, "PBEsol against r²SCAN+rVV10": {"on_each_member's_sign": {"agree": 3, "disagree": 0}, "on_each_pair's_order": {"agree": 0, "disagree": 0, "too_close_to_tell": 3}, "mean_difference": -0.667, "mean_absolute_difference_as_percent_of_the_mean_size": 25.0, "mean_absolute_difference_in_changes_between_members_as_percent_of_their_mean_size": null}, "LDA against r²SCAN+rVV10": {"on_each_member's_sign": {"agree": 3, "disagree": 0}, "on_each_pair's_order": {"agree": 0, "disagree": 0, "too_close_to_tell": 3}, "mean_difference": -0.407, "mean_absolute_difference_as_percent_of_the_mean_size": 15.2, "mean_absolute_difference_in_changes_between_members_as_percent_of_their_mean_size": null}, "HSE06 against r²SCAN+rVV10": {"on_each_member's_sign": {"agree": 3, "disagree": 0}, "on_each_pair's_order": {"agree": 0, "disagree": 0, "too_close_to_tell": 3}, "mean_difference": 0.96, "mean_absolute_difference_as_percent_of_the_mean_size": 36.0, "mean_absolute_difference_in_changes_between_members_as_percent_of_their_mean_size": null}, "dielectric-dependent hybrid against r²SCAN+rVV10": {"on_each_member's_sign": {"agree": 3, "disagree": 0}, "on_each_pair's_order": {"agree": 0, "disagree": 0, "too_close_to_tell": 3}, "mean_difference": 1.47, "mean_absolute_difference_as_percent_of_the_mean_size": 55.1, "mean_absolute_difference_in_changes_between_members_as_percent_of_their_mean_size": null}}}]}